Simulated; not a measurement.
{"step": "MoF2* → MoF* + F*", "covered_by": "C*, 12 in the cell, or 10.7 a nm²", "face": "Mo(110)", "about": "Part of a network of reactions for the thermal atomic layer deposition of Mo on itself. The slab was cut from the crystal at rev-vdW-DF2's lattice (a = 3.149 Å), and is 6.7 Å thick, with its lowest 50% of atoms held. In rev-vdW-DF2's tests of this slab with Cl, CO and an adatom, a finer k-mesh than the energies' moved an energy of adsorption by up to 0.03 eV (1.5%), a wider cell (where the site was the same) by 0.02 eV (0.8%), and more held layers by 0.02 eV (0.9%), where the percentages are of those energies' mean size. ", "method": "Plane-wave PAW DFT in our DFT code. rev-vdW-DF2 made the structures and vibrations, from starts that learned potentials proposed, and r²SCAN+rVV10, optB88-vdW and RPBE are single points on those structures. optB88-vdW is close kin to rev-vdW-DF2, so their agreement shows little. RPBE has no dispersion, so it binds large fragments too weakly, to the slab and to each other. A star marks what is adsorbed. Energies are electronic, with no zero-point energy unless they say so. PET-MAD ran with D3 dispersion. The slab is Mo64, with its lowest 32 atoms held, in a cell of 1.12 nm² by 22.5 Å, with a dipole correction. Its k-mesh is 2×2 shifted for structures and 3×3 for energies, which are extrapolated from a Gaussian smearing of 0.2 eV. Each energy had a search for lower electronic states. rev-vdW-DF2's also tested for a magnet, and the other methods have spin only where it found one. In a bond or a structure the slab's atoms are marked (s) and the layer's (l), and z is from the slab's highest atom under the layer alone. Atoms count as bonded within 1.22 times the sum of their covalent radii plus 0.1 Å, and hollows of different stacking aren't told apart. Wavenumbers are with the slab held still, so by the reduced mass the stretch of a bond to one of its atoms is too low, by up to about half where that atom is much the lighter. The layer is held still too, so the stretch of a heavy atom's bond to one of its light atoms can be several times too low. The layer's copies are spectators, and whatever the equation names is added to them. Every structure has that same count, which stay whole on the slab but are arranged anew, and its energy is taken against the layer alone, as its own search arranged it, which needn't be the lowest way. What is added can squeeze the spectators into the rest of a small cell, which can cost more than on a wide face at this coverage. Only a metal atom that is added, bare or in a complex, may bond to spectators, and not if one of its ligands is their like. Any other bond to one counts as another species, and so as another step. Whether such a layer would form, or last at a process's temperature, isn't tested here. Each reactant and product is at its lowest found, in a cell of its own with the whole layer.", "the_layer_alone_in_rev-vdW-DF2": {"copies_by_their_bonds": {"C to 3 Mo": 4, "C to 5 Mo": 4, "C to 4 Mo": 2, "C to 6 Mo": 2}, "copies_under_a_slab_atom": 4, "it_rebuilds_the_face": "It moves atoms of the slab by up to about 1.6 Å."}, "search": "The learned potential PET-MAD began 18 scans and 40 guesses with the bonds half made, tried tops in 32 further arrangements of the spectators, and refined the lowest. DFT tried 4 of its lowest paths, and a lower one may exist. Moves between sites, of the spectators too, are taken to be faster than the step.", "known_errors": ["Against 15 barriers of small molecules on Ru, Rh, Ir and NiAl, derived from measurements (three are those of functionals that match molecular beams, one of them RPBE), the mean absolute error was 0.41 eV (46% of the mean size) in rev-vdW-DF2, 0.50 (55%) in r²SCAN+rVV10, 0.35 (39%) in optB88-vdW and 0.16 (18%) in RPBE. On average rev-vdW-DF2 put the 7 from the gas 0.56 eV (77%) too low, the 5 splittings on the surface 0.29 eV (31%) too low and the 3 recombinations 0.28 eV (22%) too high. In rev-vdW-DF2, 29 differences between them of over 0.2 eV (0.87 on average) were 58% off, and 86% had the right sign. So rev-vdW-DF2 missed our pass mark (0.2 eV and 25%, with differences under 50% off and 85% right in sign). RPBE met it. Trends between faces are barely tested. No measured case had a halogen, a precursor or a large ligand, or was on Mo or a silicide.", "In all 26 whole reactions that were checked against tabulated enthalpies (of metal halides, carbonyls and RuO₄), all four methods put the way from the gaseous precursor to the film too far uphill, by a mean 1.6 to 1.9 eV a molecule (47% to 57% of the mean size). Their spread doesn't show this error, and how it's shared among the steps is unknown.", "That check is of clean faces. Among spectators only two values were checked, water's binding among O on Ru and CO's barrier to burning among O on Rh (with 0.44 of a layer, against the measured 0.5), and the mean absolute error was 0.18 eV (20% of the mean size) in rev-vdW-DF2, 0.33 (37%) in r²SCAN+rVV10, 0.18 (21%) in optB88-vdW and 0.27 (30%) in RPBE. These are too few for a pass.", "A lower arrangement may exist. A fragment that is no step's reactant has seldom had such a start.", "Of 161 random states and tops on covered faces, a search twice as long from another seed found one lower by over 0.1 eV for 29 (18%), by 1.12 eV at most, and only a higher one for 25. It found one for 1 of the 2 that had none.", "In 14 random cases with no spin in the narrower cells, VASP's r²SCAN+rVV10 gave the saddles' heights over their two ends within 0.008 eV of this program's on average (1.0% of their mean size), and 0.04 eV at worst."], "outcome": "The top is a saddle that was converged on DFT's forces, with a negative curvature along its mode. DFT relaxations from its two sides gave the structures before and after it. Those could stop at 0.05 eV/Å, so either may be a shelf and no true minimum. The saddle's mode hardly changes the reacting Mo–F distance, so it's mainly another motion, such as a turn, a slide or an approach to the slab.", "top_above_the_reactants_eV": {"covered": {"rev-vdW-DF2": 0.59, "r²SCAN+rVV10": 0.52, "optB88-vdW": 0.54, "RPBE": 0.24, "range": "0.35 eV, 74% of their mean size (0.07 eV without RPBE)"}, "clean": {"rev-vdW-DF2": 0.93, "r²SCAN+rVV10": 0.94, "optB88-vdW": 0.93, "RPBE": 0.79}}, "top_above_the_products_eV": {"covered": {"rev-vdW-DF2": 0.1, "r²SCAN+rVV10": 0.12, "optB88-vdW": 0.08, "RPBE": 0.22, "range": "0.14 eV, 108% of their mean size (0.04 eV without RPBE)"}, "clean": {"rev-vdW-DF2": 0.63, "r²SCAN+rVV10": 0.69, "optB88-vdW": 0.63, "RPBE": 0.65}}, "reaction_energy_eV": {"covered": {"rev-vdW-DF2": 0.48, "r²SCAN+rVV10": 0.4, "optB88-vdW": 0.46, "RPBE": 0.02, "range": "0.46 eV, 135% of their mean size (0.08 eV without RPBE)", "signs": "too near zero to tell"}, "clean": {"rev-vdW-DF2": 0.3, "r²SCAN+rVV10": 0.25, "optB88-vdW": 0.3, "RPBE": 0.15}}, "rise_of_the_top_from_the_clean_face_eV": {"rev-vdW-DF2": -2.64, "r²SCAN+rVV10": -2.64, "optB88-vdW": -2.53, "RPBE": -2.62, "range": "0.11 eV, 4% of their mean size (0.11 eV without RPBE)", "signs": "agree"}, "rates": {"about": "By transition-state theory, at kT/h over the highest in free energy of the top and the two sides, with no tunnelling, diffusion or count of equivalent paths. Where two fragments meet, a constant is per site, and is to be multiplied by both coverages. The adsorbate's atoms vibrate harmonically on a rigid slab, with imaginary modes and those under 50 cm⁻¹ raised to that, which understates the entropy of what is loosely bound. They leave out the layer's own vibrations and the entropy of its arrangements.", "°C": [200, 300, 400], "forward": {"rev-vdW-DF2_zero_point_change_to_the_top_eV": 0.0, "rev-vdW-DF2_prefactor_over_the_top_at_300_°C_per_s": "7.0e+12", "log10_rate_constant_per_s": {"rev-vdW-DF2": [6.6, 7.7, 8.5], "r²SCAN+rVV10": [7.4, 8.3, 9.0], "optB88-vdW": [7.1, 8.1, 8.8], "RPBE": [10.3, 10.7, 11.1], "range": [3.7, 3.0, 2.6], "range_without_RPBE": [0.8, 0.6, 0.5]}}, "backward": {"rev-vdW-DF2_zero_point_change_to_the_top_eV": -0.01, "rev-vdW-DF2_prefactor_over_the_top_at_300_°C_per_s": "1.4e+12", "log10_rate_constant_per_s": {"rev-vdW-DF2": [11.1, 11.3, 11.4], "r²SCAN+rVV10": [10.9, 11.1, 11.3], "optB88-vdW": [11.3, 11.5, 11.6], "RPBE": [9.8, 10.2, 10.5], "range": [1.5, 1.3, 1.1], "range_without_RPBE": [0.4, 0.4, 0.3]}}}, "in_rev-vdW-DF2": {"apart": {"MoF2*": "Mo to 5 Mo; F to 1 Mo (×2); Mo to a spectator's C (×2)", "MoF*": "Mo to 4 Mo; Mo to a spectator's C (×2)", "F*": "F to 1 Mo"}, "along_the_path": {"before": {"eV_against_the_top_on_the_structures_mesh": -0.57, "parting_Mo1–F3_Å": 2.29, "bonded": "Mo to 6 Mo; F to 1 Mo (×2); Mo to a spectator's C (×2)"}, "top": {"eV_against_the_top_on_the_structures_mesh": 0.0, "parting_Mo1–F3_Å": 3.21, "bonded": "Mo to 4 Mo; F to 1 Mo; Mo to a spectator's C (×2)"}, "after": {"eV_against_the_top_on_the_structures_mesh": -0.07, "parting_Mo1–F3_Å": 3.37, "bonded": "Mo to 4 Mo; F to 1 Mo; Mo to a spectator's C (×2)"}}, "at_the_top": {"bonds_to_the_slab_Å": {"Mo1–Mo(s)": [2.65, 2.7, 2.9, 3.24], "F3–Mo(s)": [1.88]}, "own_bonds_Å": {"Mo1–F2": 1.93}, "bader_charge_e": -0.07, "bader_charges_e": {"Mo1": 1.23, "F2": -0.66, "F3": -0.63}, "work_function_eV": {"the_layer_alone": 5.24, "with_it": 5.44}, "wavenumbers_cm-1": "76i 103 116 146 179 204 260 556 577", "to_the_nearest_spectators_Å": ["Mo1–C(l) 1.95", "Mo1–C(l) 2.05", "F3–C(l) 3.34"], "structure_Å": "Mo1 0.00 0.00 0.61; F2 -1.38 -0.18 1.95; F3 -0.22 -2.92 1.94; Mo(s) -0.69 -1.44 -1.50; Mo(s) -1.74 1.02 -1.47; Mo(s) 2.23 -1.46 -1.24; Mo(s) 1.20 1.08 -1.56; Mo(s) -0.20 -3.58 0.18; C(l) -0.29 1.77 -0.15; C(l) 2.02 0.06 0.23; C(l) 0.62 -5.34 -0.20"}}, "doubts": ["Some of these results are doubtful; see the notes after them."], "notes_on_the_results": {"doubts": ["MoF2*, with the layer, moves an atom of the slab by about 1.84 Å, so it doesn't simply lie on the face as that was cut.", "MoF*, with the layer, moves an atom of the slab by about 1.53 Å, so it doesn't simply lie on the face as that was cut.", "F*, with the layer, moves an atom of the slab by about 1.79 Å, so it doesn't simply lie on the face as that was cut.", "The top, with the layer, moves an atom of the slab by about 1.81 Å, so it doesn't simply lie on the face as that was cut."]}, "run_times": ["a search for a fragment's layers with the learned potential PET-MAD (82 atoms): 2,179 s on 16 vCPUs (AMD EPYC).", "anneals by molecular dynamics, and relaxations with a learned potential, and not DFT (76 atoms): 111 s on one shared H100.", "relaxations with a learned potential, and not DFT (76 atoms): 2 s on one shared H100.", "rev-vdW-DF2 relaxation of a slab in our DFT code, 3 runs (76 atoms): 40 to 97 s each on 16 vCPUs (AMD EPYC).", "rev-vdW-DF2 single point on a slab in our DFT code, with a search for lower electronic states, 3 runs (76 to 79 atoms): 25 to 670 s each on 16 vCPUs (AMD EPYC, Intel Xeon).", "a search for a fragment's poses with the learned potential PET-MAD (67 atoms): 107 s on 16 vCPUs (AMD EPYC).", "a search for a step's saddles with the learned potential PET-MAD, 2 runs (67 to 79 atoms): 517 to 902 s each on 16 vCPUs (AMD EPYC).", "a search for a fragment's poses among spectators with the learned potential PET-MAD (79 atoms): 301 s on 16 vCPUs (AMD EPYC).", "rev-vdW-DF2 search for a saddle and its ends in our DFT code, with the learned potential PET-MAD choosing the steps (79 atoms): 1,306 s on 16 vCPUs (AMD EPYC).", "r²SCAN+rVV10 single point on a slab in our DFT code, with a search for lower electronic states, 2 runs (76 to 79 atoms): 129 to 545 s each on 16 vCPUs (AMD EPYC, Intel Xeon).", "optB88-vdW single point on a slab in our DFT code, with a search for lower electronic states, 2 runs (76 to 79 atoms): 45 to 144 s each on 16 vCPUs (AMD EPYC, Intel Xeon).", "RPBE single point on a slab in our DFT code, with a search for lower electronic states, 2 runs (76 to 79 atoms): 34 to 41 s each on 16 vCPUs (AMD EPYC).", "rev-vdW-DF2 force constants of an adsorbate by finite differences in our DFT code (79 atoms): 283 s on 16 vCPUs (AMD EPYC)."]}